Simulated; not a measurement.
{"fragment": "SiCl", "formula": "SiCl", "covered_by": "P*, 6 in the cell, or 6.2 a nm²", "face": "CsCl-type RuSi(110)", "about": "Part of a network of reactions for the thermal atomic layer deposition of RuSi on itself. The slab was cut from the crystal at rev-vdW-DF2's lattice (a = 2.931 Å), and is 6.3 Å thick, with its lowest 50% of atoms held and Ru and Si outermost. In rev-vdW-DF2 it had the lowest surface energy of 8 endings of 5 low-index faces that aren't polar, each in its smallest cell, at chemical potentials midway between those of the film's equilibria with its two neighbouring solids. In rev-vdW-DF2's tests of this slab with Cl, CO and an adatom, a finer k-mesh than the energies' moved an energy of adsorption by up to 0.03 eV (1.5%), a wider cell (where the site was the same) by 0.02 eV (1.1%), and more held layers by 0.04 eV (2.2%), where the percentages are of those energies' mean size. The film is taken to be this form of the crystal, though it may grow in another, or be amorphous.", "method": "Plane-wave PAW DFT in our DFT code. rev-vdW-DF2 made the structures and vibrations, from starts that learned potentials proposed, and r²SCAN+rVV10, optB88-vdW and RPBE are single points on those structures. optB88-vdW is close kin to rev-vdW-DF2, so their agreement shows little. RPBE has no dispersion, so it binds large fragments too weakly, to the slab and to each other. A star marks what is adsorbed. Energies are electronic, with no zero-point energy unless they say so. PET-MAD ran with D3 dispersion. The slab is Ru32Si32, with its lowest 32 atoms held, in a cell of 0.97 nm² by 22.5 Å, with a dipole correction. Its k-mesh is 2×2 shifted for structures and 3×3 for energies, which are extrapolated from a Gaussian smearing of 0.2 eV. Each energy had a search for lower electronic states. rev-vdW-DF2's also tested for a magnet, and the other methods have spin only where it found one. In a bond or a structure the slab's atoms are marked (s) and the layer's (l), and z is from the slab's highest atom under the layer alone. Atoms count as bonded within 1.22 times the sum of their covalent radii plus 0.1 Å, and hollows of different stacking aren't told apart. Wavenumbers are with the slab held still, so by the reduced mass the stretch of a bond to one of its atoms is too low, by up to about half where that atom is much the lighter. The layer is held still too, so the stretch of a heavy atom's bond to one of its light atoms can be several times too low. The layer serves as the surface. Its atoms stay near their places in the lowest arrangement found in which all touch the slab, and none of the slab's moves by over about 1.8 Å. Each energy is taken against that layer alone. Whatever the equation names is added to the whole layer. Whether such a layer would form, or last at a process's temperature, isn't tested here.", "the_layer_alone_in_rev-vdW-DF2": {"copies_by_their_bonds": {"P to 2 Ru and 1 Si": 6}, "contacts_of_bonding_length_between_copies": {"P–P": 3}}, "known_errors": ["Against 9 binding energies of H, O and small molecules on Ru, Rh and Ir, derived from measurements, the mean absolute error was 0.33 eV (29% of the mean size) in rev-vdW-DF2, 0.49 (43%) in r²SCAN+rVV10, 0.33 (29%) in optB88-vdW and 0.29 (25%) in RPBE. In rev-vdW-DF2, all of them were too strong. RPBE's error is mostly that of NH₃ and two alkanes, which it binds too weakly or not at all. In rev-vdW-DF2, 7 differences between them of over 0.2 eV (0.61 on average) were 25% off, and 100% had the right sign. So rev-vdW-DF2 missed our pass mark (0.2 eV and 25%, with differences under 50% off and 85% right in sign). Trends between faces are barely tested. No measured case had a halogen, a precursor or a large ligand, or was on Mo or a compound.", "That check is of clean faces. Among spectators only two values were checked, water's binding among O on Ru and CO's barrier to burning among O on Rh (with 0.44 of a layer, against the measured 0.5), and the mean absolute error was 0.18 eV (20% of the mean size) in rev-vdW-DF2, 0.33 (37%) in r²SCAN+rVV10, 0.18 (21%) in optB88-vdW and 0.27 (30%) in RPBE. These are too few for a pass.", "A lower arrangement may exist. A fragment that is no step's reactant has seldom had such a start.", "Of 161 random states and tops on covered faces, a search twice as long from another seed found one lower by over 0.1 eV for 29 (18%), by 1.12 eV at most, and only a higher one for 25. It found one for 1 of the 2 that had none.", "In 14 random cases with no spin in the narrower cells, VASP's r²SCAN+rVV10 gave the saddles' heights over their two ends within 0.008 eV of this program's on average (1.0% of their mean size), and 0.04 eV at worst."], "search": "The learned potential PET-MAD relaxed 40 starts, and then 16 changes to the lowest. Another learned potential relaxed the lowest again, with more starts. DFT relaxed 4 of the proposed structures.", "reaction": "SiH4(g) + HCl(g) → SiCl* + 2.5 H2(g)", "its_energy_eV": {"covered": {"rev-vdW-DF2": -1.15, "r²SCAN+rVV10": -1.17, "optB88-vdW": -1.04, "RPBE": -0.38, "range": "0.79 eV, 84% of their mean size (0.13 eV without RPBE)", "signs": "agree"}, "clean": {"rev-vdW-DF2": -1.56, "r²SCAN+rVV10": -1.58, "optB88-vdW": -1.45, "RPBE": -1.06}}, "rise_from_the_clean_face_eV": {"rev-vdW-DF2": 0.41, "r²SCAN+rVV10": 0.41, "optB88-vdW": 0.41, "RPBE": 0.68, "range": "0.27 eV, 57% of their mean size (0.00 eV without RPBE)", "signs": "agree"}, "in_rev-vdW-DF2": {"bonded": "Si to 2 Ru and 1 Si", "bonded_on_the_clean_face": "Si to 2 Ru and 2 Si", "bonds_to_the_slab_Å": {"Si1–Si(s)": [2.28], "Si1–Ru(s)": [2.38, 2.38]}, "own_bonds_Å": {"Si1–Cl2": 2.06}, "bader_charge_e": 0.42, "bader_charges_e": {"Si1": 1.14, "Cl2": -0.72}, "work_function_eV": {"the_layer_alone": 5.25, "with_it": 5.18}, "wavenumbers_cm-1": "54 98 210 251 292 578", "structure_Å": "Si1 0.00 0.00 1.62; Cl2 -0.20 0.14 3.66; Si(s) -1.35 0.95 0.04; Ru(s) -0.17 -1.73 0.00; Ru(s) 1.58 0.73 0.00"}, "run_times": ["a search for a fragment's layers with the learned potential PET-MAD (84 atoms): 1,433 s on 16 vCPUs (AMD EPYC).", "anneals by molecular dynamics, and relaxations with a learned potential, and not DFT (70 atoms): 105 s on one shared H100.", "relaxations with a learned potential, and not DFT, 2 runs (70 to 72 atoms): 1 to 6 s each on one shared H100.", "rev-vdW-DF2 relaxation of a slab in our DFT code, 9 runs (70 to 72 atoms): 35 to 221 s each on 16 vCPUs (AMD EPYC, Intel Xeon).", "rev-vdW-DF2 single point on a slab in our DFT code, with a search for lower electronic states, 3 runs (70 to 72 atoms): 11 to 437 s each on 16 vCPUs (AMD EPYC, Intel Xeon).", "a search for a fragment's poses with the learned potential PET-MAD (72 atoms): 111 s on 16 vCPUs (Intel Xeon).", "r²SCAN+rVV10 single point on a slab in our DFT code, with a search for lower electronic states, 2 runs (70 to 72 atoms): 66 to 119 s each on 16 vCPUs (AMD EPYC).", "optB88-vdW single point on a slab in our DFT code, with a search for lower electronic states, 2 runs (70 to 72 atoms): 34 s each on 16 vCPUs (AMD EPYC).", "RPBE single point on a slab in our DFT code, with a search for lower electronic states, 2 runs (70 to 72 atoms): 23 to 27 s each on 16 vCPUs (AMD EPYC).", "rev-vdW-DF2 force constants of an adsorbate by finite differences in our DFT code (72 atoms): 283 s on 16 vCPUs (Intel Xeon)."]}